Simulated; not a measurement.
{"formula": "BaMoO4", "space_group": "I4_1/a", "property": "vacancy", "of": {"defect": "O vacancy", "charge": 0}, "method": {"name": "r²SCAN supercell, relaxed in a fixed cell", "program": "dft", "known_error": "In 25 pure metals the vacancy's energy was 0.3 eV from the measured one on average and up to 1.1 eV off, and O's in twelve oxides 0.8 eV and up to 1.9; no alloy or metallic compound was checked, and of magnetic compounds only two oxides, whose O vacancies were 0.3 and 0.9 eV too high."}, "notes": ["It is in a supercell of 60 atoms that repeats every 10.9 Å.", "In the compound the chemical potential of O is at most its element's, and wherever it is lower, the vacancy costs less by as much.", "Only the neutral defect was calculated, though in a crystal with a gap a charged one may cost less.", "The remaining notes are on the crystal's structure and ground state.", "In a wide-gap oxide of Ti, V, Nb, Ta, Mo or W, the gap in r²SCAN is typically 0 to 15% below the measured edge of absorption, by our tests."], "caution": "The crystal's structure or ground state is in some doubt; see the notes after the results.", "values": {"formation_energy_with_its_atom_put_in_its_element_eV": 5.26, "the_same_with_no_atom_moved_eV": 5.5, "element_as": "O₂ molecules", "change_of_net_moment_muB": 0.0}, "structure": {"origin_choice": 2, "cell": {"a": 5.615, "c": 12.761}, "sites": [["Ba", "4a", 0, 0.25, 0.125], ["Mo", "4b", 0, 0.25, 0.625], ["O", "16f", 0.1209, 0.0177, 0.7025]], "relaxed_in": "r²SCAN", "starting_structure": "a measured one from the Crystallography Open Database"}, "ground_state": {"method": "r²SCAN", "program": "dft", "energy_above_hull_meV_per_atom": 0, "magnetic_order": "none"}, "notes_on_the_results": {"notes": ["Relaxing moves the nearest atom, Mo, by 0.09 Å outwards.", "The crystal's gap in r²SCAN is 4.51 eV, and the vacancy leaves 2.0 electrons in it, about 2.8 eV above the valence band.", "A learned potential (PET-OMat) gave DFT its first guess, and found no other low minimum by pushing the atoms around this vacancy.", "The remaining notes are on the crystal's structure and ground state.", "Learned potentials relaxed some other structures of this formula and put them higher, and DFT didn't calculate them, so one may still be lower."]}, "run_times": {"this_property": ["The learned potential PET-OMat, relaxations of a supercell with a vacancy (59 atoms, 1 defect position): 50 s on 16 vCPUs (Intel Xeon).", "r²SCAN relaxation in a fixed cell, 2 runs (2×2×2 k-mesh): 78 s (60 atoms, 4 steps) and 1.9 min (59 atoms, 8 steps) on 16 vCPUs (AMD EPYC).", "r²SCAN single point, 4 runs (59 atoms): from 15 s (2×2×2 k-mesh) to 2.9 min (2×2×2 k-mesh, spin-polarised) on 16 vCPUs, summing to 6.6 min.", "r²SCAN single point, 2 runs (12 atoms): 5 s (40 k-points) and 9 s (135 k-points) on 4 vCPUs (Intel Xeon).", "Together these used 2.9 vCPU-hours.", "Its runs, timed or not, include those on the perfect crystal, but not any shared ones behind its element's energy."]}}